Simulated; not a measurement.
{"what": "The passage of one P atom through monolayer h-BN with a four-atom hole (one N and its three neighbours) whose 6 rim atoms are replaced by O.", "series": ["Non-metal atoms through monolayer h-BN with a four-atom hole (one N and its three neighbours) whose 6 rim atoms are replaced by O (the atom changes)", "P atoms through openings in monolayer h-BN (the opening changes)"], "method": "Plane-wave PAW DFT in VASP 6.6.1, with Gaussian smearing of 0.01 eV, and a correction of the energy for the cell's dipole. Structures, and every value that names no other method, are from r²SCAN+rVV10 on Γ alone, at its own lattice constant. Structures, paths and vibrations are on quicker settings (450 eV, coarser grids and softer datasets), and the values under energies are single points at 500 eV. At each minimum and top the next lower total moment was tried too. So was the next higher, if the free guest and the empty sheet have that much, if moments were opposed, or if the gap for turning a spin was under 1.2 eV. Where a low-lying state had two or more unpaired electrons on separate atoms, one start with those opposed was tried as well. The values of HSE06+D3(BJ), rev-vdW-DF2, RPBE+D3(0) are single points at those structures, from r²SCAN+rVV10's lowest spin state and any of another total within 0.4 eV, and not their own minima or saddles. D3 is added by the library dftd3, with no three-body term. The periodic cell is neutral, with one guest, and the sheet free-standing, with no substrate or field. Spin is collinear, with no spin–orbit coupling. Energies are static, with no zero-point or thermal terms, except where they say so.", "search": "The learned potential PET-MAD-S 1.6 proposed the structures: it dropped the atom on up to ten spots of each face (or of one, where they're alike) and put it at 16 random places in the sheet, all within 3.1 Å of the defect's middle, and relaxed 2 ways through, of which 2 had their minima relaxed in DFT. The minima and tops given here were then relaxed in r²SCAN+rVV10, with every atom free and the cell fixed, by our own optimiser. A hop's images were roughly relaxed across it, each with a spring to its proposed place, and its saddle was then converged with no spring. A saddle's order was tested only in the guest's own vibrations. The atom was also dropped into the widest channel in r²SCAN+rVV10 itself, and straight over the potential's best landing if that lay within the sheet and no other drop had reached it. The potential disfavours an unbonded atom, so DFT also followed the way straight through the widest channel. The path is the lowest over all those hops, which may be joined through copies by symmetry. Hops that looked far lower than the highest weren't climbed. No path was tried on which the atom stays behind in place of one of the sheet's, or carries one away, so a lower route may exist.", "lab_check": "This kind missed its only measured barrier: r²SCAN+rVV10 gives 4.2 eV for H through flat graphene, four times the 1.0 eV that one lab infers for it (Sun et al., arXiv:1912.09220), perhaps of another process. H's binding to graphene is within 3% of a value inferred from its lifetime on graphite, and Si's bond in graphene's vacancy within 4% of its imaged length. Six of seven observed sites or moments are right. The exception is H on h-BN, which is seen on B in a thin film, and here rests unbonded. Nothing is checked for the chalcogenides, or for a barrier at a defect.", "known_errors": "The search can miss a lower path or minimum. Two random cases that were searched again, harder and from another seed, gave the same within 1 meV, which is too few to say how often. The cell's size is still untested for atoms. The other functionals are at the main one's lattice constant, so part of their spread is strain. In graphene and h-BN, RPBE gains about 0.8 eV for each Å by which the sheet's bonds lengthen in all, which can be most of a low barrier, and rev-vdW-DF2 a third of that. ", "definitions": "A minimum counts if the guest has pulled none of the sheet's atoms from its place and lies within 3.9 Å of the defect's axis, or else only where no other was found. A landing is the lowest such one that an atom dropped from that side relaxed into, which can lie within the sheet, or any lower one on the paths at over 0.5 Å from the middle on that side, if the way from there has the same top. A barrier is the path's top over that landing, so it leaves out the energy to get away again afterwards. The binding energy is the free atom's and the empty sheet's, less that of the deepest minimum that counts, which needn't lie on the path. A height is over the sheet's middle plane, as that lies about the atom. ", "empty_sheet": {"cell": "B33O6N29", "lattice_constant_A": 2.498, "faces_are_alike": true, "widest_straight_channel_radius_to_the_nuclei_A": 2.55, "buckling_A": 0.01, "cell_moment_muB": 0, "gap_between_the_cells_levels_at_Γ_eV": {"r²SCAN+rVV10": 5.37, "HSE06+D3(BJ)": 5.85}, "about": "It was relaxed from the lowest form that an earlier search, in our DFT code, had found from starts near the plain cut. One whose atoms have hopped to other sites could be lower.", "largest_move_as_the_opening_relaxed_A": 0.1}, "free_atom_moment_muB": {"r²SCAN+rVV10": 3.0, "HSE06+D3(BJ)": 3.0, "rev-vdW-DF2": 3.0, "RPBE+D3(0)": 3.0}, "outcome": "In r²SCAN+rVV10 the top lies 1.8 eV over the free atom, so a landed atom leaves the sheet more easily than it passes, unless leaving has as high a barrier, which wasn't calculated. In r²SCAN+rVV10 the cell's moment is 3 μB at the upper landing and 1 at the top, so the barrier assumes that the spin changes freely on the way.", "energies": {"barrier_from_above_eV": {"r²SCAN+rVV10": 1.95, "HSE06+D3(BJ)": 1.98, "rev-vdW-DF2": 1.82, "RPBE+D3(0)": 2.16}, "binding_energy_eV": {"r²SCAN+rVV10": 0.17, "HSE06+D3(BJ)": 0.18, "rev-vdW-DF2": 0.19, "RPBE+D3(0)": 0.14}, "top_over_the_free_atom_eV": {"r²SCAN+rVV10": 1.78, "HSE06+D3(BJ)": 1.8, "rev-vdW-DF2": 1.64, "RPBE+D3(0)": 2.02}, "deepest_minimum_over_an_adatom_on_the_perfect_sheet_eV": {"r²SCAN+rVV10": -0.04, "HSE06+D3(BJ)": -0.01, "rev-vdW-DF2": -0.03, "RPBE+D3(0)": -0.01}, "top_over_an_adatom_on_the_perfect_sheet_eV": {"r²SCAN+rVV10": 1.92, "HSE06+D3(BJ)": 1.97, "rev-vdW-DF2": 1.8, "RPBE+D3(0)": 2.15}}, "agreement": {"barrier_from_above": "The 4 functionals span 0.34 eV (17% of r²SCAN+rVV10's value), and agree on the sign.", "binding_energy": "The 4 functionals span 0.050 eV (29% of r²SCAN+rVV10's value), and agree on the sign.", "top_over_the_free_atom": "The 4 functionals span 0.38 eV (21% of r²SCAN+rVV10's value), and agree on the sign."}, "the_guest's_vibrations_per_cm": {"about": "Harmonic, and negative where imaginary. The sheet is held still, so the top's lowest, which is taken as the one along the path, can be real. Those under about 100, or 200 for H, are within the noise.", "at_the_landing_from_above": [20, 36, 44], "at_the_top": [-110, 206, 224]}, "what_zero_point_energy_would_add_to_the_barrier_eV": 0.02, "rates": {"about": "Passages a second of an atom at the upper landing, by harmonic transition-state theory with no tunnelling: the prefactor times exp(−barrier/kT). The prefactor has only the guest's own vibrations and zero-point energy, with the sheet held still and soft or imaginary modes taken as at least 50 cm⁻¹, so it's rough, by a factor of ten or more. It leaves out getting away on the far side, and the atom's leaving, pairing or etching the sheet by easier ways.", "at_25_C": {"log10_of_the_prefactor_per_s": 10.9, "log10_of_the_rate_per_s": {"r²SCAN+rVV10": -22.1, "HSE06+D3(BJ)": -22.6, "rev-vdW-DF2": -19.9, "RPBE+D3(0)": -25.6}, "spread_in_decades": 5.7}, "at_400_C": {"log10_of_the_prefactor_per_s": 10.9, "log10_of_the_rate_per_s": {"r²SCAN+rVV10": -3.7, "HSE06+D3(BJ)": -3.9, "rev-vdW-DF2": -2.7, "RPBE+D3(0)": -5.3}, "spread_in_decades": 2.5}}, "landing_from_above": {"height_A": 2.39, "nearest_neighbours_A": {"O": [3.48, 3.49, 3.5, 3.51, 3.52, 3.52], "B": [3.75, 3.77, 3.79]}, "moment_in_the_guest's_paw_sphere_muB": 1.23, "guest_bader_charge_e": 0.02, "largest_move_of_a_sheet_atom_A": 0.04, "cell_moment_muB": {"r²SCAN+rVV10": 3.0, "HSE06+D3(BJ)": 3.0, "rev-vdW-DF2": 3.0, "RPBE+D3(0)": 3.0}, "gap_between_the_cells_levels_at_Γ_eV": {"r²SCAN+rVV10": 3.07, "HSE06+D3(BJ)": 3.81}}, "top_of_the_path": {"height_A": 0.04, "nearest_neighbours_A": {"O": [2.58, 2.6, 2.62, 2.64, 2.69, 2.7], "B": [2.96, 2.97, 3.0]}, "moment_in_the_guest's_paw_sphere_muB": 0.43, "guest_bader_charge_e": -0.01, "largest_move_of_a_sheet_atom_A": 0.62, "cell_moment_muB": {"r²SCAN+rVV10": 1.0, "HSE06+D3(BJ)": 3.0, "rev-vdW-DF2": 1.0, "RPBE+D3(0)": 1.0}, "gap_between_the_cells_levels_at_Γ_eV": {"r²SCAN+rVV10": 1.42, "HSE06+D3(BJ)": 2.07}, "energy_of_deforming_the_sheet_alone_eV": 0.27}, "held_in_the_widest_channel": {"about": "In r²SCAN+rVV10 on the quicker settings, with the atom held at the height at which that is narrowest, and all else roughly relaxed on a spring. It needn't be a minimum or a saddle.", "over_the_free_atom_eV": 1.74}, "path": {"about": "From above to below, in r²SCAN+rVV10 on the quicker settings. Energies count from the landing from above, and the images' include the smearing's entropy. Images are only roughly relaxed, on springs, and can lie a few per cent over a saddle. Of two humps in a hop that mirror each other only one was climbed.", "steps": [{"minimum_eV": 0.0, "height_A": 2.39, "nearest_neighbours_A": {"O": [3.48, 3.49, 3.5, 3.51, 3.52, 3.52], "B": [3.75, 3.77, 3.79]}}, {"hop": "climbed", "top_eV": 1.87, "images_height_A": [2.39, 2.31, 2.21, 2.12, 1.85, 1.64, 1.43, 1.15, 0.76, 0.4, 0.04, -0.41, -0.77, -1.17, -1.44, -1.65, -1.9, -2.14, -2.24, -2.27, -2.39], "images_eV": [0.0, 0.02, 0.09, 0.23, 0.59, 0.97, 1.05, 0.8, 1.51, 1.72, 1.87, 1.71, 1.5, 0.81, 1.07, 0.98, 0.56, 0.22, 0.08, 0.02, 0.0], "images_cell_moment_muB": [3.0, 3.0, 3.0, 3.0, 3.0, 1.0, 1.0, 3.0, 1.0, 1.0, 1.0, 1.0, 1.0, 3.0, 1.0, 1.0, 3.0, 3.0, 3.0, 3.0, 3.0], "its_dips_relaxed": [{"minimum_eV": 0.0, "height_A": 2.49, "nearest_neighbours_A": {"O": [3.53, 3.54, 3.56, 3.58, 3.6, 3.61], "B": [3.81, 3.83, 3.88]}}, {"minimum_eV": 0.0, "height_A": -2.47, "nearest_neighbours_A": {"O": [3.53, 3.54, 3.55, 3.56, 3.56, 3.57], "B": [3.81, 3.83, 3.84]}}]}, {"minimum_eV": 0.0, "height_A": -2.39, "nearest_neighbours_A": {"O": [3.48, 3.49, 3.5, 3.51, 3.52, 3.52], "B": [3.75, 3.77, 3.79]}}], "crosses_this_far_from_the_axis_A": 0.0}, "structures": {"about": "Cartesian positions in Å, from r²SCAN+rVV10, of the guest and then of 24 of the sheet's atoms about its way.", "cell": [[14.99, 0.0, 0.0], [-7.495, 12.982, 0.0], [0.0, 0.0, 14.0]], "empty": ["B -2.44 2.88 0.00", "O -1.20 2.25 0.00", "B 1.27 -3.55 0.00", "N 2.50 -4.32 0.00", "O 1.35 -2.17 0.00", "O 2.55 -0.08 0.00", "B 0.00 2.92 0.00", "O 1.20 2.25 0.00", "N 0.00 4.36 0.00", "B 2.53 -1.46 0.00", "N 3.77 -2.18 0.00", "B 3.71 0.67 0.00", "B 2.44 2.88 0.00", "N 3.69 2.13 0.00", "N -4.99 -0.01 0.00", "N -2.50 -4.32 0.00", "N -3.77 -2.18 0.00", "B -3.71 0.67 0.00", "O -2.55 -0.08 0.00", "N -3.69 2.13 0.00", "B -1.27 -3.55 0.00", "N 0.00 -4.26 0.00", "B -2.53 -1.46 0.00", "O -1.35 -2.17 0.00"], "landing_from_above": ["P -0.01 -0.03 2.36", "B -2.44 2.88 -0.02", "O -1.20 2.25 -0.04", "B 1.27 -3.55 -0.02", "N 2.50 -4.32 0.00", "O 1.35 -2.17 -0.03", "O 2.55 -0.09 -0.04", "B 0.00 2.92 -0.02", "O 1.20 2.25 -0.03", "N 0.00 4.36 0.01", "B 2.53 -1.46 -0.02", "N 3.77 -2.18 0.00", "B 3.71 0.67 -0.02", "B 2.44 2.88 -0.02", "N 3.68 2.13 -0.02", "N -4.99 -0.01 -0.01", "N -2.50 -4.32 0.01", "N -3.77 -2.18 0.01", "B -3.71 0.67 -0.02", "O -2.55 -0.09 -0.04", "N -3.68 2.13 -0.02", "B -1.27 -3.55 -0.01", "N 0.00 -4.25 -0.01", "B -2.53 -1.46 -0.02", "O -1.35 -2.17 -0.03"], "top_of_the_path": ["P -0.01 -0.05 0.06", "B -2.45 2.88 0.16", "O -1.20 2.28 0.09", "B 1.28 -3.56 -0.10", "N 2.50 -4.32 -0.05", "O 1.38 -2.19 -0.33", "O 2.63 -0.11 -0.53", "B 0.00 2.95 -0.02", "O 1.20 2.29 -0.13", "N 0.00 4.37 -0.02", "B 2.57 -1.47 -0.35", "N 3.79 -2.19 -0.18", "B 3.75 0.67 -0.32", "B 2.45 2.89 -0.17", "N 3.69 2.13 -0.24", "N -5.01 -0.01 0.17", "N -2.51 -4.33 0.08", "N -3.79 -2.19 0.18", "B -3.75 0.67 0.34", "O -2.64 -0.11 0.61", "N -3.69 2.13 0.24", "B -1.28 -3.56 0.19", "N 0.00 -4.24 0.04", "B -2.57 -1.48 0.42", "O -1.39 -2.21 0.46"]}, "run_times": ["r²SCAN+rVV10 relaxations of the perfect sheet's unit in VASP, at eight lattice constants (2 atoms): 412 s on 8 vCPUs (AMD EPYC).", "r²SCAN+rVV10 relaxation in VASP, with any trials of other spin states, 9 runs (68 to 69 atoms): 237 to 5,890 s each on 16 vCPUs (AMD EPYC, Intel Xeon).", "a search for resting places and paths, by the learned potential PET-MAD-S 1.6 (69 atoms): 404 s on 8 vCPUs (AMD EPYC).", "r²SCAN+rVV10 relaxation of one image across its path, in VASP, 69 runs (69 atoms): 589 to 4,905 s each on 16 vCPUs (AMD EPYC, Intel Xeon).", "r²SCAN+rVV10 search for a saddle in VASP, with the guest's vibrations and any trials of other spin states there, 4 runs (69 atoms): 4,026 to 13,631 s each on 16 vCPUs (AMD EPYC, Intel Xeon).", "r²SCAN+rVV10 search for a saddle in VASP, which didn't settle, 3 runs (69 atoms): 4,581 to 6,907 s each on 16 vCPUs (AMD EPYC, Intel Xeon).", "single points in VASP, with any trials of other spin states, by r²SCAN+rVV10, rev-vdW-DF2, RPBE+D3(0), 3 runs (68 to 69 atoms): 576 to 2,935 s each on 16 vCPUs (AMD EPYC, Intel Xeon).", "single points in VASP, with any trials of other spin states, by r²SCAN+rVV10, HSE06+D3(BJ), 3 runs (68 to 69 atoms): 384 to 1,891 s each on 32 vCPUs (AMD EPYC, Intel Xeon).", "single points in VASP, with any trials of other spin states, by r²SCAN+rVV10 (68 atoms): 258 s on 16 vCPUs (Intel Xeon).", "the guest's vibrations by finite differences, in r²SCAN+rVV10, in VASP (69 atoms): 927 s on 16 vCPUs (Intel Xeon).", "single points in VASP, with any trials of other spin states, by r²SCAN+rVV10, rev-vdW-DF2, RPBE+D3(0) (1 atoms): 434 s on 8 vCPUs (AMD EPYC).", "single points in VASP, with any trials of other spin states, by r²SCAN+rVV10, HSE06+D3(BJ) (1 atoms): 282 s on 8 vCPUs (AMD EPYC).", "single points in VASP, with any trials of other spin states, by r²SCAN+rVV10 (1 atoms): 112 s on 8 vCPUs (AMD EPYC)."]}